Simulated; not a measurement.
{"film": "amorphous In–Ga oxide (In:Ga = 1:5)", "defect": "one N in place of an O", "series": "N atoms in place of O in amorphous In–Ga oxide (In:Ga = 1:5), from site to site", "method": "Plane-wave PAW DFT in our DFT code, at the one k-point (¼, ¼, ¼) and at the film's own fixed lattice. r²SCAN found the structures, with the middle of a smooth cutoff at 330 eV in the searches and then at 540 eV. HSE06, DD-PBE0 and HISS are single points at those structures, at 510 eV. DD-PBE0 has 1/ε∞ = 0.298 of exact exchange, by the film's calculated ε∞, and HISS is a double range-separated hybrid. An even number of electrons was relaxed without spin, and then tested for a lower magnetic state in r²SCAN, but not in the hybrids. \"HSE06, relaxed\" is no single point, but has each structure converged again in HSE06. At each charge DFT relaxed starting structures about the site. Where a first round of those gave a form of the wanted sort, with an even number of electrons, a learned potential proposed more. The lowest form of that sort was taken, which needn't be the lowest in the cell. Where hops were searched, it then settled, step by step, into any lower minimum that it reaches with its charge kept, either over less than 0.2 eV or, if that minimum is no hop away, by a way no higher than its lowest hop. The film wasn't annealed about it. At −1 it's the ion N³⁻ at the chosen O's site, or within 2.5 Å of it. At 0 that N has one hole, and at +1 it's bonded to a neighbouring O, wherever the two then lie. A lone N with two holes, or one that is bonded to several O, wasn't searched. A single hole counts as trapped if two atoms have at least 0.45 of its spin in r²SCAN, by Hirshfeld's moments. r²SCAN tends to spread a hole, and to distort the film too little about it. It may find none where a hybrid would, and the hybrids' single points may bind one too weakly. That, or a missed form, would make the correlation energy U too low. A formation energy has the Fermi level at the same method's conduction edge, counts N from ½N₂ and O from ½O₂ at rest, and has Kumagai and Oba's correction for a charge's images. A level (q/q′) is the Fermi level at which those charges' lowest forms tie. Unless they say otherwise, levels are counted from the same method's conduction edge in the perfect cell, with its atoms at rest, so a positive one is in the band. The valence edge is that cell's highest filled level, and a level under it means that the holes would rather be in the band. Two charges' forms may lie at different places, and what is calculated from both then includes the energy of that move. The edges are from a 2×2×2 mesh through Γ. Electrons that spread over more than a quarter of the atoms are the band's, and give no value. Atoms' charges and spins, lengths and harmonic wavenumbers are r²SCAN's, the last with all but the defect's own atoms held. A free energy adds the ideal gases, those atoms' modes and an O₂'s spin states, less the chosen O's three modes for each O of the film that those atoms include or replace, and no other change in the film's vibrations or edges. To see whether the glass itself had relaxed, each of r²SCAN's forms was undone and relaxed, which can miss a gain. A form one hop away wasn't, and may include one. It's the end of a hop that was recorded, and others may end lower. In, Ga and Zn count as bonded to O, F or N within 2.65, 2.35 and 2.5 Å, and to Cl within 0.35 more. Two anions are bonded within 2.1 Å, or 2.3 with Cl. A metal's count of O leaves out an added O₂. Its bond to O is broken or made if it passes that length by 0.15 Å on both sides. Coordinates are in Å from the middle of the defect's anions, or from the O that has most of a lone hole, as are a form's distances to the chosen site and to other forms. The film's change leaves out any atom that is added or taken out, with its bonds.", "film's_making": "The film is modelled by 8 cubic, periodic and stoichiometric cells of 180 atoms, with no surface and no hydrogen of their own. A learned potential cooled each from a melt, at 10 K/ps from 1,900 to 700 K, at no pressure. r²SCAN relaxed the cells to zero pressure, though a cube keeps a shear stress of about 1 GPa, and aged them: it put a vacancy (neutral, and +2) or a proton at each O, or a hydride beside each metal atom, relaxed, undid that and relaxed again, and kept any form that was over 0.04 eV lower with no O–O or metal–metal bond. A wider search can still find lower ones. A sputtered or ALD film isn't made so, and its structure may differ.", "known_errors": "At 30 sites of ten such defects in three compositions, r²SCAN's search was repeated with up to twice the starts and other random shakes. Of their 55 forms, 51 kept their energy within 0.05 eV. The other four differed by 0.3 to 0.5 eV (20 to 35% of r²SCAN's mean gap), two each way, so a search can miss a lower form. In cells four times as large, relaxed again in r²SCAN at the lower cutoff and with no new search, 55 formation energies moved by 0.13 eV, and 39 levels by 0.12 (root mean squares; both about 9% of that gap). Those of charged added O, of two holes and of two trapped electrons moved by up to 0.5. At the same structures, 16 r²SCAN levels differed in VASP by 0.04 eV, and 47 formation energies by 0.08 (root mean squares; 3 and 6% of that gap). From each method's conduction edge, 27 two-electron levels of added O, and of N, F or Cl in an O's place, lay on average 0.60 eV higher in r²SCAN than in the RPA with G₀W₀'s edge, and 0.42 higher in HSE06 (20 and 14% of G₀W₀'s gap). DD-PBE0's and HISS's differed from the RPA's by 2 and 4% of it (root mean squares).", "lab_check": "No energy or level of this defect in an amorphous film was compared with a measurement, so those and their trends with composition are unchecked. In crystals, the enthalpies of making Zn₃N₂, GaN and InN from their metals' oxides and N₂, with O₂ given off, were compared with measured ones, at 298 K and with r²SCAN's harmonic modes. HSE06's were 8% too low (0.39 eV for each N; a root mean square), which misses our bar of 0.2 eV, DD-PBE0's 8%, r²SCAN's 6% and HISS's 3%. HSE06's changes between metals were off by 22% of the measured changes, within our bar of 50%. In crystalline ZnO, the (0/−1) level's depth under the conduction edge was compared with a measured optical threshold. HSE06's was 45% too shallow (0.95 eV), which misses our bar of 0.3 eV, r²SCAN's 72%, DD-PBE0's 30% and HISS's 27%, though a threshold can overstate a level's depth. There HSE06 puts most of the neutral form's hole on N, as is observed. The level's change between oxides is unchecked. HSE06's gap of amorphous InGaZnO₄ is 21% under measured ones, and DD-PBE0's and HISS's are 8 to 9% over.", "cell": {"atoms": "In12 Ga60 O108", "side_Å": 12.97, "film's_density_g/cm³": 5.5}, "site": "cell 1, site 114 (Ga3), an O that was chosen at random, apart from its cell's others", "that_O_in_the_perfect_film": {"its_metals_(and_how_many_O_each_has)": "Ga at 1.84 Å (4 O), Ga at 1.90 Å (5 O), Ga at 1.98 Å (6 O)", "Bader_charge_e": -1.32, "electron's_potential_energy_over_the_mean_at_O_eV": 0.18, "atoms_within_3.5_Å_of_it_xyz": "O 0.00 0.00 0.00; Ga 1.28 -0.38 -1.28; Ga 0.22 0.06 1.89; Ga -1.37 0.76 -1.22; O -0.03 -0.05 -2.62; O 1.81 1.17 1.61; O -2.22 -0.95 -1.22; Ga -0.81 -2.12 -1.50; O 1.03 -2.20 -1.37; O -0.54 2.41 -1.31; O -1.57 0.36 2.39; O 0.43 -1.89 2.15; O -2.64 1.65 -0.01; Ga 1.76 2.82 0.77; O 2.99 -0.02 -1.66"}, "cell's_gap_eV": {"r²SCAN": 2.09, "HSE06": 3.2, "DD-PBE0": 4.38, "HISS": 4.18, "HSE06, relaxed": 3.23}, "calculated_static_permittivity_in_the_correction": 11.8, "charges": [{"charge": "+1", "starting_structures": "33", "it_is": "N bonded to an O", "bonds": ["O–N at 1.497 Å"], "its_anions": [{"atom": "O", "its_metals_(and_how_many_O_each_has)": "Ga at 1.88 Å (4 O), Ga at 2.01 Å (5 O)", "Bader_charge_e": -0.9}, {"atom": "N", "its_metals_(and_how_many_O_each_has)": "Ga at 1.85 Å (3 O), Ga at 1.87 Å (3 O)", "Bader_charge_e": -0.94}], "from_the_chosen_site_Å": 2.11, "film's_change": {"furthest_move": "Ga by 1.45 Å", "move_over_0.5_Å": "1 Ga and 3 O", "bonds_broken": "1 In–O and 2 Ga–O", "bonds_made": "1 Ga–O"}, "atoms_within_3.5_Å_xyz": "O 0.58 0.36 0.30; N -0.58 -0.36 -0.30; Ga 0.09 2.03 -0.41; Ga -1.61 -0.98 1.11; Ga -0.21 -1.27 -1.90; Ga 1.25 -0.17 2.12; O -0.46 -0.85 2.66; O 0.43 1.79 -2.21; O -1.54 2.50 0.27; O 2.22 -1.63 1.43; O 1.39 -0.97 -2.73; O 1.70 1.65 2.30; Ga 1.87 0.81 -2.77; O -1.45 -2.85 1.39", "its_own_atoms'_wavenumbers_cm⁻¹": [873, 791, 593, 378, 291, 257], "highest_filled_Kohn–Sham_level,_where_it's_over_the_valence_edge_and_lies_at_the_defect,_from_the_conduction_edge_eV": {"r²SCAN": -1.39, "HSE06": -2.43, "DD-PBE0": -3.6, "HISS": -3.4, "HSE06, relaxed": -2.37}, "formation_energy_eV": {"r²SCAN": 5.37, "HSE06": 5.46, "DD-PBE0": 5.96, "HISS": 5.95, "HSE06, relaxed": 5.47}, "of_which_the_images'_correction_in_r²SCAN_eV": 0.12, "to_add_for_a_free_energy_eV": {"against": "1 bar of N₂ and 0.2 bar of O₂"}}, {"charge": "0", "starting_structures": "8, of which 1 shared their charge with a band, or had no bond to hold it", "its_anions": [{"atom": "N", "its_metals_(and_how_many_O_each_has)": "Ga at 1.89 Å (3 O), Ga at 1.93 Å (4 O), Ga at 1.99 Å (5 O)", "Bader_charge_e": -1.17, "spin": 0.76}], "atoms_with_at_least_0.1_of_the_hole's_spin": [{"atom": "N", "its_metals_(and_how_many_O_each_has)": "Ga at 1.89 Å (3 O), Ga at 1.93 Å (4 O), Ga at 1.99 Å (5 O)", "Bader_charge_e": -1.17, "spin": 0.76, "is_the_defect's_own_atom": true}], "from_the_chosen_site_Å": 0.1, "film's_change": {"furthest_move": "O by 0.07 Å"}, "atoms_within_3.5_Å_xyz": "N 0.00 0.00 0.00; Ga 1.26 -0.47 -1.33; Ga 0.18 -0.02 1.92; Ga -1.40 0.66 -1.25; O 1.78 1.14 1.62; O -0.05 -0.19 -2.69; O -0.55 2.32 -1.33; O -2.22 -1.06 -1.23; Ga -0.84 -2.23 -1.58; O 0.99 -2.30 -1.39; O -1.63 0.29 2.40; O 0.36 -1.99 2.14; O -2.69 1.57 -0.04; Ga 1.74 2.75 0.74; O 2.97 -0.13 -1.75; O 2.07 2.56 -1.08", "formation_energy_eV": {"r²SCAN": 4.52, "HSE06": 4.59, "DD-PBE0": 4.59, "HISS": 4.65, "HSE06, relaxed": 4.59}}, {"charge": "−1", "starting_structures": "32", "it_is": "a nitride ion", "its_anions": [{"atom": "N", "its_metals_(and_how_many_O_each_has)": "Ga at 1.85 Å (3 O), Ga at 1.88 Å (3 O), Ga at 1.94 Å (5 O), Ga at 2.10 Å (4 O)", "Bader_charge_e": -1.65}], "from_the_chosen_site_Å": 0.38, "film's_change": {"furthest_move": "O by 0.99 Å", "move_over_0.5_Å": "1 O", "bonds_broken": "1 In–O and 1 Ga–O", "bonds_made": "1 In–O and 2 Ga–O"}, "atoms_within_3.5_Å_xyz": "N 0.00 0.00 0.00; Ga 0.20 0.29 1.81; Ga 1.41 -0.09 -1.24; Ga -1.22 1.08 -1.05; Ga -0.64 -1.65 -1.13; O 0.08 0.29 -2.56; O -2.27 -0.61 -1.33; O 1.22 -1.94 -1.46; O -0.38 2.73 -1.07; O 1.78 1.36 2.01; O 0.59 -1.44 2.58; O -1.17 -2.78 0.28; O -1.45 0.67 2.61; O -2.52 1.96 0.18; Ga 0.01 -3.01 1.72", "its_own_atoms'_wavenumbers_cm⁻¹": [825, 612, 452], "highest_filled_Kohn–Sham_level,_where_it's_over_the_valence_edge_and_lies_at_the_defect,_from_the_conduction_edge_eV": {"r²SCAN": -1.59, "HSE06": -2.58, "DD-PBE0": -3.73, "HISS": -3.46, "HSE06, relaxed": -2.64}, "formation_energy_eV": {"r²SCAN": 3.65, "HSE06": 3.41, "DD-PBE0": 2.98, "HISS": 3.31, "HSE06, relaxed": 3.38}, "of_which_the_images'_correction_in_r²SCAN_eV": 0.08, "to_add_for_a_free_energy_eV": {"against": "1 bar of N₂ and 0.2 bar of O₂", "100 °C": -0.04}}], "between_the_charges'_forms_in_r²SCAN_Å": {"+1 and 0": 2.0, "+1 and −1": 2.4, "0 and −1": 0.5}, "levels_from_the_conduction_edge_eV": {"(+1/−1)": {"r²SCAN": -0.86, "HSE06": -1.02, "DD-PBE0": -1.49, "HISS": -1.32, "HSE06, relaxed": -1.04}, "(+1/0)": {"r²SCAN": -0.85, "HSE06": -0.86, "DD-PBE0": -1.36, "HISS": -1.3, "HSE06, relaxed": -0.88}, "(0/−1)": {"r²SCAN": -0.87, "HSE06": -1.18, "DD-PBE0": -1.61, "HISS": -1.35, "HSE06, relaxed": -1.21}}, "those_levels_over_the_valence_edge_eV": {"(+1/−1)": {"r²SCAN": 1.23, "HSE06": 2.17, "DD-PBE0": 2.89, "HISS": 2.86, "HSE06, relaxed": 2.19}, "(+1/0)": {"r²SCAN": 1.24, "HSE06": 2.33, "DD-PBE0": 3.02, "HISS": 2.89, "HSE06, relaxed": 2.35}, "(0/−1)": {"r²SCAN": 1.22, "HSE06": 2.01, "DD-PBE0": 2.77, "HISS": 2.84, "HSE06, relaxed": 2.02}}, "correlation_energy_U,_the_second_electron's_level_less_the_first's_eV": {"r²SCAN": -0.02, "HSE06": -0.32, "DD-PBE0": -0.25, "HISS": -0.05, "HSE06, relaxed": -0.33}, "stablest_of_these_charges_at_the_conduction_edge,_before_any_hop": {"r²SCAN": "−1", "HSE06": "−1", "DD-PBE0": "−1", "HISS": "−1", "HSE06, relaxed": "−1"}, "those_methods_agree_on_it": true, "formation_energy_of_this_site's_bare_vacancy,_before_any_settling_elsewhere,_by_charge_eV": {"+2": {"r²SCAN": 2.82, "HSE06": 3.1, "DD-PBE0": 4.16, "HISS": 4.17, "HSE06, relaxed": 3.14}, "0": {"r²SCAN": 4.0, "HSE06": 3.84, "DD-PBE0": 3.96, "HISS": 4.29, "HSE06, relaxed": 3.84}}, "energy_of_filling_it_from_½N₂,_with_electrons_at_the_conduction_edge_eV": {"from charge 0 to −1": {"r²SCAN": -0.35, "HSE06": -0.43, "DD-PBE0": -0.98, "HISS": -0.99, "HSE06, relaxed": -0.46}, "from charge +2 to −1": {"r²SCAN": 0.83, "HSE06": 0.31, "DD-PBE0": -1.17, "HISS": -0.86, "HSE06, relaxed": 0.24}}, "notes": ["At charge −1, the film doesn't go back once the defect is undone, but in r²SCAN stays 0.09 eV over where it began."], "note_on_the_runs": "A run of rough relaxations has up to four, with the time of all and the steps of the longest.", "run_times": ["rough r²SCAN relaxations of a search, in our DFT code, 42 runs (180 atoms): 60 to 1,572 s each on 4 vCPUs (AMD EPYC, Intel Xeon).", "relaxations with a learned potential, and not DFT, 2 runs (180 atoms): 6 to 7 s each on one shared H100.", "r²SCAN relaxation and single point, in our DFT code, 4 runs (180 atoms): 198 to 421 s each on 8 vCPUs (AMD EPYC, Intel Xeon).", "single points in HSE06, DD-PBE0, HISS, with the search for lower states, in our DFT code, 3 runs (180 atoms): 45 to 126 s each on one H100.", "HSE06 relaxation and single point, in our DFT code, 3 runs (180 atoms): 23 to 40 s each on one H100.", "r²SCAN force constants by finite differences, in our DFT code, 3 runs (180 atoms): 325 to 923 s each on 8 vCPUs (Intel Xeon).", "the molecule N₂ in each method, with its modes, in our DFT code (2 atoms): 297 s on 8 vCPUs (AMD EPYC).", "the molecule O₂ in each method, in our DFT code (2 atoms): 52 s on one H200.", "rough r²SCAN relaxations of a search, in our DFT code (180 atoms): 7 s on one H200.", "r²SCAN relaxation and single point, in our DFT code (180 atoms): 11 s on one H200.", "single points in HSE06, DD-PBE0, HISS, with the search for lower states, in our DFT code (180 atoms): 41 s on one H200.", "HSE06 relaxation and single point, in our DFT code (180 atoms): 24 s on one H200.", "single points in r²SCAN, HSE06, DD-PBE0, HISS, with the search for lower states, in our DFT code (180 atoms): 135 s on one H200.", "single points in HSE06, with the search for lower states, in our DFT code (180 atoms): 35 s on one H200."]}